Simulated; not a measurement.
{"formula": "Lu4Zr3O12", "space_group": "P-1", "property": "Seebeck coefficient against doping and temperature", "of": {"carriers": "holes"}, "method": {"name": "Boltzmann equation at a constant relaxation time, on r²SCAN's bands with spin–orbit coupling", "program": "The DFT code and BoltzTraP2 26.3.1", "known_error": "In our only tests with gaps over 1 eV in r²SCAN, on three oxides and TiCoSb, whose gaps reach 2.2 eV, it fell short of all 14 measured coefficients, typically by a third."}, "notes": ["r²SCAN puts lutetium's filled 4f level too high, which may make the holes too heavy. In our tests on 66 wide-gap oxides of Lu, their conductivity mass in r²SCAN was typically 1.5 times that on HSE06's bands, and in 20 it was over twice that.", "BoltzTraP2 interpolated the bands from 180 k-points that symmetry leaves distinct, and misses further points near the edges by about 1 meV.", "Each mass is that of one parabolic band with as many holes and the same conductivity or Seebeck coefficient.", "The values without an axis are for grains of all orientations side by side. In so low a symmetry the axes are the conductivity's principal ones, which are found anew at each doping and temperature.", "While one sign of carrier conducts, the coefficient depends on how the relaxation time changes with energy, and not on its length. The second set of values has scattering in proportion to the density of states, which in doped crystals missed measurements by more, nearly always falling short, and sometimes had the wrong sign.", "Doping only moves the Fermi level in the static crystal's bands, which is crude at 10²¹ per cm³. Phonon drag and polarons are left out, and whether the crystal can be so doped or so heated isn't calculated.", "The remaining notes are on the crystal's structure and ground state.", "The gap in r²SCAN is typically 20 to 30% too narrow, by our tests."], "caution": "Some of these results are doubtful; see the notes after them.", "values": {"net_doping_per_cm3": [1e+18, 1e+19, 1e+20, 1e+21], "seebeck_coefficient_microvolt_per_K": {"300 K": [763, 565, 366, 168], "600 K": [834, 635, 437, 241], "900 K": [877, 679, 480, 283]}, "seebeck_coefficient_with_scattering_by_density_of_states_microvolt_per_K": {"300 K": [730, 532, 334, 141], "600 K": [810, 612, 414, 218], "900 K": [858, 660, 462, 266]}, "seebeck_coefficient_by_axis_microvolt_per_K": {"best conducting": {"300 K": [760, 562, 363, 162], "600 K": [816, 617, 419, 221], "900 K": [860, 662, 464, 268]}, "second": {"300 K": [763, 565, 366, 170], "600 K": [842, 644, 446, 250], "900 K": [881, 683, 484, 286]}, "third": {"300 K": [776, 578, 380, 189], "600 K": [871, 673, 475, 281], "900 K": [910, 711, 513, 315]}}, "conductivity_over_relaxation_time_1e18_per_ohm_m_s": {"300 K": [0.0028, 0.028, 0.27, 2.4], "600 K": [0.0016, 0.016, 0.16, 1.4], "900 K": [0.0011, 0.011, 0.11, 1.1]}, "conductivity_over_relaxation_time_by_axis_1e18_per_ohm_m_s": {"best conducting": {"300 K": [0.0047, 0.047, 0.46, 4.0], "600 K": [0.0024, 0.024, 0.24, 2.2], "900 K": [0.0016, 0.016, 0.16, 1.5]}, "second": {"300 K": [0.0025, 0.025, 0.24, 2.1], "600 K": [0.0015, 0.015, 0.14, 1.4], "900 K": [0.0011, 0.011, 0.11, 1.0]}, "third": {"300 K": [0.0011, 0.011, 0.11, 0.99], "600 K": [0.00081, 0.0081, 0.081, 0.78], "900 K": [0.0007, 0.007, 0.07, 0.69]}}, "fermi_level_below_the_valence_band_top_eV": {"300 K": [-0.18, -0.12, -0.06, 0.0], "600 K": [-0.42, -0.3, -0.18, -0.06], "900 K": [-0.67, -0.49, -0.31, -0.13]}, "conductivity_mass_in_electron_masses": {"300 K": [10, 10, 10, 12], "600 K": [18, 18, 18, 20], "900 K": [25, 25, 25, 26]}, "seebeck_mass_in_electron_masses": {"300 K": [8.1, 8.1, 8.0, 7.2], "600 K": [7.0, 7.0, 6.9, 6.8], "900 K": [6.5, 6.5, 6.5, 6.4]}, "highest_power_factor_over_relaxation_time_1e10_W_per_m_K2_s": {"300 K": 6.9, "600 K": 8.3, "900 K": 8.7}, "doping_at_that_power_factor_per_cm3": {"300 K": 7e+20, "600 K": 1e+21, "900 K": 1e+21}, "seebeck_coefficient_at_that_power_factor_microvolt_per_K": {"300 K": 198, "600 K": 241, "900 K": 283}, "gap_of_these_bands_eV": 4.45}, "structure": {"cell": {"a": 6.267, "b": 6.287, "c": 6.432, "alpha": 99.78, "beta": 98.94, "gamma": 99.42}, "sites": [["Lu", "2i", 0.307, 0.1355, 0.6108], ["Lu", "2i", 0.3892, 0.6984, 0.865], ["Zr", "1a", 0, 0, 0], ["Zr", "2i", 0.1498, 0.6048, 0.3257], ["O", "2i", 0.0335, 0.6767, 0.8922], ["O", "2i", 0.0814, 0.9207, 0.3111], ["O", "2i", 0.1736, 0.4278, 0.5738], ["O", "2i", 0.3162, 0.0706, 0.9404], ["O", "2i", 0.4153, 0.5804, 0.1783], ["O", "2i", 0.416, 0.8132, 0.5683]], "relaxed_in": "r²SCAN", "starting_structure": "a calculated one from the Materials Project"}, "ground_state": {"method": "r²SCAN", "program": "dft", "energy_above_hull_meV_per_atom": 0, "magnetic_order": "none"}, "notes_on_the_results": {"notes": ["The holes are so heavy that they may hop rather than move in bands, which the calculation assumes.", "The bands have a gap of 4.45 eV, against a gap of 4.59 eV without spin–orbit coupling.", "Within 0.3 eV of their top, the valence bands have maxima at a point near k = (0.4, 0.12, 0.32) (2 valleys), at Γ (one valley, 0.08 eV lower), at Γ (one valley, 0.14 eV lower) and at a point near k = (0, 0.15, 0.02) (2 valleys, 0.22 eV lower). Here k is in the reciprocal axes of the conventional cell. Valleys with a barrier of under 15 meV between them count as one.", "The highest power factor is sought among the dopings of 10¹⁷ to 10²¹ per cm³ that give the coefficient the carriers' own sign, and leave the Fermi level within 0.5 eV of the gap. At 600 and 900 K it is still rising at one of those limits."]}, "run_times": {"this_property": ["r²SCAN+SOC single point with band energies, 2 runs (19 atoms, 48 k-points): 35 s (bands at 91 k-points) and 81 s (bands at 121 k-points) on 16 vCPUs (AMD EPYC).", "BoltzTraP2, band interpolation and Boltzmann transport (19 atoms, 30 bands, 180 irreducible k-points): 8 s on 4 vCPUs (AMD EPYC).", "BoltzTraP2, band interpolation and search for valleys (19 atoms, 30 bands, 180 irreducible k-points): 3 s on 4 vCPUs (AMD EPYC).", "Together these used 32 vCPU-minutes."]}}